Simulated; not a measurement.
{"formula": "Rb2Mg(H2P2O7)2·2H2O", "space_group": "P-1", "property": "relaxed structure and formation energy", "method": {"name": "r²SCAN", "program": "dft", "known_error": "On oxides and halides in our tests, it missed measured formation enthalpies by 0.07 eV per atom and volumes by 1% on average. Its competing phases and elements may have used any of our builds. Put on one zero, their energies agreed within 0.13 meV per atom in nine of ten, but about one magnetic run in fifty ended in another state."}, "notes": ["A learned potential took the relaxation's first steps, and DFT finished it. No distortion of lower symmetry was looked for, except any that an order of spins or orbitals brings, so the crystal may be unstable against one.", "The hull is built from a list of measured and predicted phases of these elements, in the same method. Most of those were relaxed by a learned potential and then loosely by DFT, which in a few left the potential's cell as it was.", "The formation energy leaves out zero-point energy, which matters with so much hydrogen.", "A label such as H1 counts that element's sites, in the structure's order.", "The formation energy is relative to bcc Rb, hcp Mg, H₂ molecules, black P (measured enthalpies usually start from red P or else from white P, which lies higher) and O₂ molecules.", "Our list of phases has no other structure of this formula, so none was compared.", "The gap in r²SCAN is typically 20 to 30% too narrow, by our tests."], "structure": {"cell": {"a": 6.925, "b": 7.403, "c": 7.76, "alpha": 81.58, "beta": 70.35, "gamma": 85.1}, "sites": [["Rb", "2i", 0.3979, 0.7763, 0.2114], ["Mg", "1a", 0, 0, 0], ["H", "2i", 0.1233, 0.1852, 0.6459], ["H", "2i", 0.121, 0.3185, 0.7877], ["H", "2i", 0.2411, 0.4611, 0.0389], ["H", "2i", 0.4231, 0.2338, 0.4165], ["P", "2i", 0.1548, 0.2328, 0.2563], ["P", "2i", 0.2618, 0.6919, 0.7456], ["O", "2i", 0.0626, 0.2073, 0.7749], ["O", "2i", 0.087, 0.7273, 0.6473], ["O", "2i", 0.1857, 0.1136, 0.1078], ["O", "2i", 0.2339, 0.1564, 0.411], ["O", "2i", 0.2418, 0.4983, 0.842], ["O", "2i", 0.2504, 0.4231, 0.1686], ["O", "2i", 0.2469, 0.8373, 0.8654], ["O", "2i", 0.4551, 0.7088, 0.5689]], "relaxed_in": "r²SCAN", "before_relaxation": {"source": "a calculated one from the Materials Project", "space_group": "P-1", "cell": {"a": 6.964, "b": 7.465, "c": 7.82, "alpha": 81.27, "beta": 70.3, "gamma": 85.63}, "sites": [["Rb", "2i", 0.4007, 0.7812, 0.2108], ["Mg", "1a", 0, 0, 0], ["H", "2i", 0.1185, 0.1902, 0.6479], ["H", "2i", 0.1226, 0.3229, 0.7888], ["H", "2i", 0.2454, 0.4652, 0.0391], ["H", "2i", 0.4146, 0.2333, 0.4237], ["P", "2i", 0.1512, 0.236, 0.259], ["P", "2i", 0.2673, 0.6939, 0.742], ["O", "2i", 0.0589, 0.2128, 0.7774], ["O", "2i", 0.091, 0.7247, 0.6443], ["O", "2i", 0.1827, 0.1166, 0.1114], ["O", "2i", 0.2277, 0.1595, 0.416], ["O", "2i", 0.2457, 0.5014, 0.843], ["O", "2i", 0.2501, 0.4262, 0.1713], ["O", "2i", 0.2535, 0.8439, 0.8555], ["O", "2i", 0.4609, 0.7074, 0.564]]}}, "values": {"formation_energy_eV_per_atom": -1.984, "energy_above_hull_meV_per_atom": 0, "cohesive_energy_eV_per_atom": 4.59, "band_gap_eV": 6.14, "gap_is_direct": false, "least_direct_gap_eV": 6.16, "density_g_per_cm3": 2.61, "volume_Å3_per_atom": 11.95, "magnetic_order": "none", "dimensions_of_bonding": 3, "is_polar": false, "nearest_neighbours_Å": {"H–O": 0.98, "P–O": 1.5, "Mg–O": 2.04, "Rb–O": 2.9}, "neighbours": {"Rb": "9 O at 2.90 to 3.34 Å [1 more O at 3.56 Å]", "Mg": "6 O (2 at 2.04, 2 at 2.07 and 2 at 2.10 Å) [MgO₆ octahedron]", "H1 and H2": "1 O at 0.98 Å, facing 1 O at 1.76 to 1.80 Å (O–H···O 170 to 177°)", "H3": "1 O at 1.03 Å, facing 1 O at 1.51 Å (O–H···O 174°)", "H4": "1 O at 1.02 Å, facing 1 O at 1.49 Å (O–H···O 175°)", "P1 and P2": "4 O at 1.50 to 1.62 Å", "O1": "2 H at 0.98 Å (107° apart), 1 Mg at 2.10 Å and 1 Rb at 3.15 Å", "O2": "2 P at 1.61 and 1.62 Å (127° apart) and 1 Rb at 3.33 Å", "O3": "1 P at 1.50 Å, 1 Mg at 2.04 Å and 2 Rb at 2.94 and 3.18 Å", "O4": "1 H at 1.49 Å (bonded to another atom), 1 P at 1.50 Å and 1 Rb at 3.34 Å", "O5": "1 P at 1.51 Å and 1 Rb at 3.04 Å", "O6 and O8": "1 H at 1.02 to 1.03 Å, 1 P at 1.56 to 1.57 Å and 1 Rb at 2.90 to 2.99 Å", "O7": "1 P at 1.50 Å, 1 Mg at 2.07 Å and 1 Rb at 3.16 Å"}, "shortest_distances_of_other_pairs_Å": {"Rb–P": 3.65, "Rb–Mg": 3.81}, "lowest_mixture_of_other_formulas": [{"formula": "RbH5P2O8", "space_group": "C2/c", "share_of_atoms": 0.344, "formation_energy_eV_per_atom": -1.796, "structure_is_from": "the Materials Project"}, {"formula": "RbH2PO4", "space_group": "Fdd2", "share_of_atoms": 0.344, "formation_energy_eV_per_atom": -1.96, "structure_is_from": "the Materials Project"}, {"formula": "Mg2P2O7·2H2O", "space_group": "P2_1/c", "share_of_atoms": 0.183, "formation_energy_eV_per_atom": -2.178, "structure_is_from": "the Materials Project"}, {"formula": "MgH2P2O7", "space_group": "C2/c", "share_of_atoms": 0.129, "formation_energy_eV_per_atom": -2.232, "structure_is_by_analogy": true}], "energy_above_that_mixture_meV_per_atom": -5}, "notes_on_the_results": {"notes": ["Through its 6 O, Mg shares corners with 4 P. Through its 4 O, each P shares corners with 1 Mg and 1 P (P–O–P 127°). That count leaves out Rb.", "The relaxed crystal is itself among the listed phases, one from the Materials Project, and the Materials Project or the COD lists a sample in its space group.", "No moments survive from a start with parallel spins.", "The band gap is indirect, from a point near k = (0.19, −0.35, 0.49) to Γ. The least direct gap lies at Γ. Here k is in the reciprocal axes of the conventional cell."]}, "run_times": {"relaxation_and_ground_state": ["The learned potential PET-MAD, first guess at the structure, which DFT may not use (31 atoms): 21 s on 4 vCPUs (AMD EPYC).", "r²SCAN single point, 2 runs (31 atoms): 12 s (36 k-points, spin-polarised) and 16 s (120 k-points) on 16 vCPUs (AMD EPYC).", "r²SCAN relaxation (31 atoms, 36 k-points, 9 steps): 21 s on 16 vCPUs (AMD EPYC).", "r²SCAN single point with band energies, 2 runs (31 atoms, 36 k-points): 8 s (bands at 22 k-points) and 13 s (bands at 125 k-points) on 16 vCPUs (AMD EPYC).", "Together these used 20 vCPU-minutes."]}}